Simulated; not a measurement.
{"formula": "BaZnBi2", "space_group": "I4/mmm", "property": "vacancy", "of": {"defect": "Zn vacancy", "charge": 0}, "method": {"name": "r²SCAN+rVV10 supercell, relaxed in a fixed cell", "program": "dft", "known_error": "In 25 pure metals the vacancy's energy was 0.3 eV from the measured one on average and up to 1.1 eV off; no alloy or metallic compound was checked, and of magnetic compounds only two oxides, whose O vacancies were 0.3 and 0.9 eV too high."}, "notes": ["It is in a supercell of 48 atoms that repeats every 10.3 Å.", "Its cell was run without spin, so no moment was looked for.", "In the compound the chemical potential of Zn is at most its element's, and wherever it is lower, the vacancy costs less by as much.", "The values leave out spin–orbit coupling."], "structure": {"cell": {"a": 4.608, "c": 23.812}, "sites": [["Ba", "4e", 0, 0, 0.1196], ["Zn", "4d", 0, 0.5, 0.25], ["Bi", "4c", 0, 0.5, 0], ["Bi", "4e", 0, 0, 0.3197]], "relaxed_in": "r²SCAN+rVV10", "starting_structure": "a calculated one from the Materials Project"}, "values": {"formation_energy_with_its_atom_put_in_its_element_eV": 0.52, "the_same_with_no_atom_moved_eV": 0.8, "element_as": "hcp Zn (space group P6_3/mmc)", "change_of_net_moment_muB": null}, "ground_state": {"method": "r²SCAN+rVV10", "program": "dft", "energy_above_hull_meV_per_atom": 1, "magnetic_order": "none"}, "notes_on_the_results": {"notes": ["Relaxing moves the nearest atoms: 4 Bi by 0.02 Å outwards; 4 Zn by 0.13 Å inwards.", "The vacancy is set against the supercell relaxed without it, which lies 0.15 eV under the undistorted crystal. A learned potential (PET-OMat) gave DFT its first guess. It finds the crystal itself ready to distort, as DFT does, so it didn't look for other minima, and one may be lower."]}, "run_times": {"this_property": ["The learned potential PET-OMat, relaxations of a supercell with a vacancy (47 atoms, 1 defect position): 34 s on 16 vCPUs (AMD EPYC).", "r²SCAN+rVV10 relaxation in a fixed cell, 2 runs (12 k-points): 60 s (48 atoms, 5 steps) and 61 s (47 atoms, 6 steps) on 16 vCPUs (AMD EPYC).", "r²SCAN+rVV10 single point, 4 runs: from 19 s (8 atoms, 720 k-points) to 4.8 min (48 atoms, 120 k-points) on 16 vCPUs (AMD EPYC), summing to 10 min.", "r²SCAN+rVV10 single point (8 atoms, 72 k-points): 10 s on 4 vCPUs (AMD EPYC).", "Together these used 3.4 vCPU-hours.", "Its runs, timed or not, include those on the perfect crystal, but not any shared ones behind its element's energy."]}}